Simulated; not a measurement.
{"formula": "BaCO3", "space_group": "R3m", "property": "Pockels effect", "method": {"name": "r²SCAN perturbation theory for χ⁽²⁾, the Raman tensors, the Born charges and the vibrations at Γ, in a clamped cell at 0 K and at low optical frequency", "program": "The DFT code, with our own scripts for combining those by Veithen, Gonze and Ghosez's formula", "known_error": "In our tests on ten bulk crystals with gaps over 1.5 eV in r²SCAN, a main entry was typically 16% from the measured one and 0.6 to 1.3 times it, but three or four times off against films of AlN and GaN, and other entries were rougher."}, "notes": ["r is in Voigt's notation, with x along a and z along c. Symmetry gives the entries that aren't listed, and all change sign in the inverted crystal.", "Each largest value is over all polarisations of the light and directions of the field. The field's sense, which isn't given, is the one that makes r positive, and its parts' signs follow that.", "A field E changes the refractive index n by −n³rE/2.", "The remaining notes are on the crystal's structure and ground state.", "A real form can lie above another if it is made at high pressure or temperature. DFT can also misrank two forms, as r²SCAN puts rutile above anatase, and hcp Co above bcc.", "The gap in r²SCAN is typically 20 to 30% too narrow, by our tests."], "structure": {"cell": {"a": 5.359, "c": 9.034}, "sites": [["Ba", "3a", 0, 0, 0], ["C", "3a", 0, 0, 0.4413], ["O", "9b", 0.1388, 0.8612, 0.4384]], "relaxed_in": "r²SCAN", "starting_structure": "a calculated one from the Materials Project"}, "values": {"largest_r_pm_per_V": 2.97, "largest_n3r_pm_per_V": 15.2, "largest_n3r_over_the_permittivity_along_the_field_pm_per_V": 1.83, "of_the_largest_r": {"light_polarised": "at θ = 83° from z and φ = −30° from x", "field": "at θ = 75° from z and φ = −30° from x", "electrons_part_pm_per_V": 1.6, "ions_part_pm_per_V": 1.36, "clamped_permittivity_along_the_field": 8.41, "vibrations_that_give_most": [{"frequency_cm-1": 162, "part_pm_per_V": 2.06, "kinetic_energy": "62% on O, 27% on Ba and 11% on C"}, {"frequency_cm-1": 199, "part_pm_per_V": -0.92, "kinetic_energy": "95% on O"}]}, "of_the_largest_n3r_over_the_permittivity": {"light_polarised": "at θ = 85° from z and φ = −30° from x", "field": "at θ = 64° from z and φ = −30° from x", "refractive_index": 1.725, "r_pm_per_V": 2.9, "electrons_part_pm_per_V": 1.52, "ions_part_pm_per_V": 1.38, "clamped_permittivity_along_the_field": 8.15, "vibrations_that_give_most": [{"frequency_cm-1": 162, "part_pm_per_V": 1.76, "kinetic_energy": "62% on O, 27% on Ba and 11% on C"}, {"frequency_cm-1": 199, "part_pm_per_V": -0.73, "kinetic_energy": "95% on O"}]}, "r_pm_per_V": {"r22": -2.8, "r33": 2.18, "r13": -0.8, "r51": -0.47}, "electrons_parts_pm_per_V": {"r22": -1.56, "r33": 0.82, "r13": -0.22, "r51": -0.28}, "ions_parts_pm_per_V": {"r22": -1.24, "r33": 1.36, "r13": -0.58, "r51": -0.19}, "refractive_indices_for_light_polarised": {"across c": 1.727, "along c": 1.54}}, "measured": ["Measured on BaCO3 (witherite, Pnma): refractive index 1.6 (powder, pigment, direction-averaged).", "Measured on BaCO3 (aragonite type, Pnma): refractive index 1.62 (average over the principal directions).", "Measured on BaCO3 (Pnma): refractive index 1.6 (pigment)."], "ground_state": {"method": "r²SCAN", "program": "dft", "energy_above_hull_meV_per_atom": 21, "magnetic_order": "none"}, "notes_on_the_results": {"notes": ["The electrons' response keeps r²SCAN's own gap, which is about 5.3 eV on its k-mesh, though a mesh can miss the band edges. The cell is clamped, as above its acoustic resonances, so the part that a piezoelectric strain adds is left out.", "The product n³r is largest for about the same light and field as r.", "The remaining notes are on the crystal's structure and ground state.", "The crystal lies 21 meV per atom above another structure of this formula, a measured one (COD 9013804) in space group Pnma."]}, "run_times": {"this_property": ["r²SCAN DFPT Raman tensors and χ⁽²⁾ with their ground state (5 atoms, 4×4×4 k-mesh, 5×5×5 k-mesh for the density and further k-points of its own for the field's response): 14 s on 16 vCPUs (AMD EPYC).", "r²SCAN DFPT Γ-point phonons, permittivity and Born charges with their ground state (5 atoms, 175 k-points, further k-points of its own for the field's response): 23 s on 4 vCPUs (Intel Xeon).", "Together these used 5.3 vCPU-minutes."]}}